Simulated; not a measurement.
{"formula": "Cs2PbPuSe4", "space_group": "P2/m", "property": "magnetic ground state among collinear orders", "method": {"name": "r²SCAN+rVV10", "program": "dft", "known_error": "On compounds of Ce, Yb and the actinides in our tests, it told rightly whether a magnet has a net moment or is an antiferromagnet in 29 of 41, and gave moments to 30 of 43 that have no magnetic order."}, "notes": ["The moments are spins alone, and a site's is that within a sphere whose radius is about 0.4 of its atom's shortest bond.", "A label such as Se1 counts that element's sites, in the structure's order.", "The values with spin–orbit coupling rest on a further run, with no atom moved and the spins started along c. All the others leave it out. A small change in an actinide's spin doesn't show that the coupling matters little.", "A partly filled 5f shell has several states in r²SCAN, and a calculation can end in one that is up to 0.1 eV per atom above the lowest, with another gap and another ranking of the magnetic orders.", "The moments on plutonium are the spins alone, without the orbital moment, which opposes the spin and is usually as large or larger. The real moments on plutonium, and their order, may be quite different, or they may vanish. With five 5f electrons plutonium's real moment is about 1 μB at most, and with six it is zero, so a larger spin here doesn't mean a larger real moment.", "r²SCAN puts the filled 5f levels of plutonium too high and the empty ones too low, so the real gap may be much wider than r²SCAN's."], "caution": "Some of these results are doubtful; see the notes after them.", "structure": {"cell": {"a": 7.582, "b": 4.357, "c": 8.59, "beta": 106.76}, "sites": [["Cs", "1a", 0, 0, 0], ["Cs", "1e", 0.5, 0.5, 0], ["Pb", "1f", 0, 0.5, 0.5], ["Pu", "1g", 0.5, 0, 0.5], ["Se", "2m", 0.2553, 0, 0.6908], ["Se", "2n", 0.2893, 0.5, 0.3145]], "relaxed_in": "r²SCAN+rVV10", "starting_structure": "a calculated one from the Alexandria database"}, "values": {"magnetic_order": "antiferromagnetic", "kind_of_order_is_decided_in_this_method": true, "net_moment_μB_per_formula_unit": 0.0, "site_moments_μB": {"Pu": [4.29, -4.29], "Se1": [0.09, -0.09], "Se2": [0.09, -0.09]}, "with_spin_orbit": {"sizes_of_spin_moments_μB": {"Pu": 4.07}}, "without_it_on_the_same_k_points": {"sizes_of_spin_moments_μB": {"Pu": 4.29}}, "list_of_orders": [{"order": "the ground state's order (spins opposed in none of the Pu–Pu pairs at 4.36 Å, all at 7.59 Å and all at 8.59 Å)", "energy_meV_per_magnetic_atom": -65}, {"order": "spins opposed in all of the Pu–Pu pairs at 4.36 Å, all at 7.59 Å and all at 8.59 Å", "energy_meV_per_magnetic_atom": -59}, {"order": "spins opposed in none of the Pu–Pu pairs at 4.36 Å, all at 7.59 Å and none at 8.59 Å", "energy_meV_per_magnetic_atom": -2.6}, {"order": "spins opposed in none of the Pu–Pu pairs at 4.36 Å, none at 7.59 Å and all at 8.59 Å", "energy_meV_per_magnetic_atom": -0.1}, {"order": "parallel spins", "energy_meV_per_magnetic_atom": 0}]}, "ground_state": {"method": "r²SCAN+rVV10", "program": "dft", "energy_above_hull_meV_per_atom": 0}, "notes_on_the_results": {"notes": ["By their coarse meshes of k-points, the list's energies can be several meV off.", "Spins are parallel out to 4.36 Å, and opposed in all of the Pu–Pu pairs at 7.58 Å and in all at 8.59 Å. The spins form alternating (1 0 −1) layers, 6.4 Å apart.", "This is the lowest state found from eight collinear starts. The list's distances and energies, per Pu, are from rougher runs with fewer k-points, on the structure relaxed from parallel spins. With the two compared states relaxed and with the full k-points, this state lies 2.4 meV per Pu below parallel spins. The list leaves out further states, from +4.2 up.", "The list's differences are far larger than the final runs', so its states probably have other fillings of the orbitals, and those differences aren't couplings of the spins."]}}